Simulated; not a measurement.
{"formula": "Fe2Co7Ni", "space_group": "C2/m", "property": "plasma frequency and Fermi velocity", "method": {"name": "r²SCAN", "program": "The DFT code and BoltzTraP2 26.3.1", "known_error": "In our tests on 28 metals, its plasma frequencies missed the measured ones by 13% in the median and were mostly too high, most of all in the magnets Fe and FeSn, at 1.7 and 2.6 times the measured."}, "notes": ["BoltzTraP2 interpolated the bands from 3988 irreducible k-points. The sums over the Fermi surface are at 300 K, without spin–orbit coupling. The plasma frequency is Drude's, unscreened. All electrons are taken to have one mean free path λ, which isn't calculated. Correlations that make electrons heavier are left out.", "These are the figures of the magnetic order that is given, and can change much with that order.", "The remaining notes are on the crystal's structure and ground state.", "r²SCAN puts the magnetic metals Cr, Fe and Co too low in energy beside many of their compounds, so one that has been made can seem unstable, most of all where that element is among its competing phases.", "r²SCAN can give a metal moments that are too large, or that the real one lacks, and can choose the wrong order."], "values": {"plasma_frequency_eV": 6.55, "rms_fermi_velocity_1e5_m_per_s": 4.71, "resistivity_times_mean_free_path_1e-16_ohm_m2": 8.07, "lowest_plasma_frequency_eV": 6.14, "highest_plasma_frequency_eV": 7.12, "resistivity_times_mean_free_path_along_best_axis_1e-16_ohm_m2": 5.9, "resistivity_times_mean_free_path_along_worst_axis_1e-16_ohm_m2": 11.4, "spin_polarisation_of_current_percent": 73}, "structure": {"cell": {"a": 13.071, "b": 2.495, "c": 7.012, "beta": 105.77}, "sites": [["Fe", "4i", 0.198, 0, 0.1083], ["Co", "2a", 0, 0, 0], ["Co", "4i", 0.1978, 0, 0.5902], ["Co", "4i", 0.3988, 0, 0.2052], ["Co", "4i", 0.4053, 0, 0.6967], ["Ni", "2c", 0, 0, 0.5]], "relaxed_in": "r²SCAN", "starting_structure": "a calculated one from the Alexandria database"}, "ground_state": {"method": "r²SCAN", "program": "dft", "energy_above_hull_meV_per_atom": 106, "magnetic_order": "ferromagnetic"}, "notes_on_the_results": {"notes": ["The plasma frequency is 7.12 eV along b, 6.35 at 5° from c and 6.14 at 5° from the normal to the bc plane, with a root mean square of 6.55.", "The resistivity times λ is 5.90 × 10⁻¹⁶ Ω m² along b, 8.75 at 11° from c and 11.4 at 11° from the normal to the bc plane, with a harmonic mean of 8.07.", "The mean plasma frequency is 6.09 eV for the majority spin and 2.42 eV for the minority spin, which add in squares. In these sums the two spins have 0.13 and 0.68 states per eV and atom, with root-mean-square velocities of 11.0 and 1.90 × 10⁵ m/s. With one relaxation time, the current's spin polarisation is 73%, in favour of the majority spin."]}, "run_times": {"this_property": ["r²SCAN single point with band energies, 21 runs (10 atoms, 875 k-points, spin-polarised): from 29 s (bands at 362 k-points) to 94 s (bands at 320 k-points) on 16 vCPUs, summing to 19 min.", "BoltzTraP2, band interpolation and Boltzmann transport, 3 runs (10 atoms, 21 bands): from 33 s (514 irreducible k-points) to 46 s (1,357 irreducible k-points) on 4 vCPUs (AMD EPYC), summing to 1.9 min.", "BoltzTraP2, band interpolation and Boltzmann transport (10 atoms, 21 bands, 3,988 irreducible k-points): 73 s on 32 vCPUs (Intel Xeon).", "Together these used 5.9 vCPU-hours."]}}